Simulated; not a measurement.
{"formula": "NbPd3Se4", "space_group": "P-43m", "property": "relaxed structure and formation energy", "method": {"name": "r²SCAN+rVV10", "program": "dft"}, "notes": ["A learned potential took the relaxation's first steps, and DFT finished it. No distortion of lower symmetry was looked for, except any that an order of spins or orbitals brings, so the crystal may be unstable against one.", "The hull is built from a list of measured and predicted phases of these elements, in the same method. Most of those were relaxed by a learned potential and then loosely by DFT, which in a few left the potential's cell as it was.", "In our tests the cohesive energies of 22 transition metals missed by 0.4 eV per atom on average, and a compound carries its elements' errors in proportion.", "The states at the Fermi level are averaged over about 0.1 eV.", "The formation energy is relative to fcc Pd (ferromagnetic in r²SCAN+rVV10, unlike the real metal; the moments lower that metal by about 10 meV per Pd atom), bcc Nb and trigonal Se.", "Our list of phases has no other structure of this formula, so none was compared."], "values": {"formation_energy_eV_per_atom": -0.458, "energy_above_hull_meV_per_atom": 145, "cohesive_energy_eV_per_atom": 4.32, "band_gap_eV": 0.0, "states_at_fermi_level_per_eV_per_atom": 1.22, "unenhanced_sommerfeld_coefficient_mJ_per_K2_per_mol_of_atoms": 2.87, "density_g_per_cm3": 6.21, "volume_Å3_per_atom": 24.32, "magnetic_order": "none", "dimensions_of_bonding": 3, "is_polar": false, "nearest_neighbours_Å": {"Nb–Se": 2.49, "Pd–Se": 2.5}, "neighbours": {"Pd": "4 Se at 2.50 Å and 2 Nb at 2.90 Å [PdSe₄ tetrahedron]", "Nb": "4 Se at 2.49 Å and 6 Pd at 2.90 Å [NbSe₄ tetrahedron]", "Se": "1 Nb at 2.49 Å and 3 Pd at 2.50 Å"}, "lowest_mixture_of_other_formulas": [{"formula": "Nb2Pd3Se8", "space_group": "Pbam", "share_of_atoms": 0.702, "formation_energy_eV_per_atom": -0.716, "structure_is_from": "the Materials Project"}, {"formula": "NbPd8", "space_group": "I4/mmm", "share_of_atoms": 0.153, "formation_energy_eV_per_atom": -0.303, "structure_is_from": "OQMD"}, {"formula": "Pd17Se15", "space_group": "Pm-3m", "share_of_atoms": 0.145, "formation_energy_eV_per_atom": -0.371, "structure_is_from": "the Materials Project"}], "energy_above_that_mixture_meV_per_atom": 145}, "structure": {"cell": {"a": 5.795}, "sites": [["Pd", "3c", 0, 0.5, 0.5], ["Nb", "1b", 0.5, 0.5, 0.5], ["Se", "4e", 0.2523, 0.2523, 0.2523]], "relaxed_in": "r²SCAN+rVV10", "before_relaxation": {"source": "a calculated one from the Alexandria database", "space_group": "P-43m", "cell": {"a": 5.915}, "sites": [["Pd", "3c", 0, 0.5, 0.5], ["Nb", "1b", 0.5, 0.5, 0.5], ["Se", "4e", 0.2566, 0.2566, 0.2566]]}}, "notes_on_the_results": {"notes": ["Through its 4 Se, Pd shares edges with 2 Nb, and corners with 8 Pd (Pd–Se–Pd 110°). Through its 4 Se, Nb shares edges with 6 Pd.", "No lower state came from starting with parallel or opposed spins."], "on_the_method": {"known_error": "On compounds with a large volume per atom in our tests, it missed measured formation enthalpies by 0.06 eV per atom and volumes by 1.7% on average. Its competing phases and elements may have used any of our builds. Put on one zero, their energies agreed within 0.13 meV per atom in nine of ten, but about one magnetic run in fifty ended in another state."}}, "run_times": {"relaxation_and_ground_state": ["The learned potential PET-MAD, first guess at the structure, which DFT may not use (8 atoms): 9 s on 4 vCPUs (AMD EPYC).", "r²SCAN+rVV10 single point, 10 runs (8 atoms): from 8 s (256 k-points, light settings) to 27 s (256 k-points, spin-polarised, light settings) on 4 vCPUs (AMD EPYC), summing to 2.8 min.", "r²SCAN+rVV10 single point, 5 runs (16 atoms, 128 k-points, spin-polarised, light settings): 11 to 33 s each on 16 vCPUs (AMD EPYC), summing to 1.8 min.", "r²SCAN+rVV10 relaxation (8 atoms, 256 k-points, 5 steps): 19 s on 4 vCPUs (AMD EPYC).", "r²SCAN+rVV10 single point with band energies (8 atoms, 256 k-points, bands at 55 k-points): 22 s on 4 vCPUs (AMD EPYC).", "Together these used 44 vCPU-minutes."]}}